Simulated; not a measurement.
{"material": "Im-3m Fe(110) on Im-3m Ra(110)", "family": "joints between two conductors", "design": {"substrate": "Ra", "film": "Fe", "fit": 1}, "method": "One abrupt interface between two stoichiometric slabs in vacuum, at 0 K, with the film strained to the substrate. Indices are on the axes of each space group's standard setting. Each crystal was relaxed beforehand in r²SCAN+rVV10 in VASP. The learned potential PET-MAD ranked its faces and endings, and with D3 chose the arrangement, and but for magnetic metals and some other magnets set the film's thinning and inner displacements and each slab's far face, which DFT holds as they are. r²SCAN+rVV10 in our DFT code (PAW, 480 eV, dipole correction) relaxed up to 6 Å on each side of the interface, and the same atoms of each slab alone, for up to three pairs of endings. The values are those of the pair with the highest work of separation less the cost of its two cuts, which is the potential's less what the bare slabs gain in DFT.", "check_against_measurements": {"summary": "The works were compared with published values for 30 pairs. The 6 pairs of solid elements, whose values rest on estimated surface energies, were 0.27 J/m² off (root mean square), but the 24 of a metal on a carbide, nitride or boride, mostly measured as liquid drops and then raised by 28% (the median by which the solid metals' calculated surface energies exceed their liquids' measured surface tensions), were 1.3 J/m² too high on average, and their differences hardly beat predicting none (1.15 against 1.26 J/m²). The work functions of 41 faces, nearly all of elements, were 0.31 eV off, and 0.11 eV too low on average. Works between other compounds, and the distance, are unchecked. About a fifth of the library was added after this comparison: most of its magnets, ordered alloys and semimetals, every crystal of over 24 atoms, and those with Pr, Nd or a noble gas.", "properties": {"work of separation": {"bar": "missed, with an error in a change of 1.18 J/m², against a bar of 0.45 and 1.44 for predicting no change", "least_change_taken_as_resolved": "1.45 J/m²"}, "contact potential": {"bar": "missed, with an error in a change of 0.41 eV, against a bar of 0.30 and 0.82 for predicting no change", "least_change_taken_as_resolved": "0.45 eV"}}}, "warnings": ["Nothing tests how far the two crystals would react in time, or whether this interface could be grown. Other faces, endings or oxygen contents can give very different values."], "caution": "Some of these results are doubtful; see the notes after them.", "substrate": {"formula": "Ra", "space_group": "Im-3m", "lattice_lengths_A": [5.197, 5.197, 5.197], "face": "(110)", "cells_in_the_ending": 1, "outer_planes_before_relaxing": "Ra, Ra at 3.7 Å", "bare_work_function_eV": 2.37}, "film": {"formula": "Fe", "space_group": "Im-3m", "lattice_lengths_A": [2.855, 2.855, 2.855], "face": "(110)", "cells_in_the_ending": 1, "outer_planes_before_relaxing": "Fe, Fe at 2.0 Å", "note": "The lattice lengths are the unstrained crystal's, and the bare levels the strained film's.", "bare_work_function_eV": 5.06}, "fit": "17 cells of Fe(110) on 5 of Ra(110), with [2-2-1] along [1-13], in 95.5 Å² and 122 atoms; the film is strained by +0.6% and −3.1% in the plane and +1.4% along its normal", "values": {"work_of_separation_J_per_m2": 2.0, "shortest_distance_across_A": 3.01, "contact_potential_eV": 2.7}, "standard_errors": {}, "definitions": {"work_of_separation_J_per_m2": "The energy to part the interface into two relaxed slabs, with the film still strained.", "shortest_distance_across_A": "The shortest distance between an atom of the substrate and one of the film.", "contact_potential_eV": "The film's work function less the substrate's, on the bare faces that join."}, "search": ["the learned potential PET-MAD, with D3's dispersion, relaxed 32 placings, and has a work of separation of 1.86 J/m² for this one", "the potential has no spin, and was given Cr in place of Fe", "in the search, ferromagnetic Fe kept its bulk's structure throughout"], "other_endings": [], "bonding": "shortest distance across 3.01 Å (Fe–Ra, the film's atom first); contacts within 1.17 times their covalent radii and 0.7 Å of both atoms' shortest: Fe–Ra 16.8 per nm² at 3.01–3.71 Å", "structure": {"cell_A": [[1.5, 8.487, 0.0], [-10.502, 4.243, 0.0], [0.0, 0.0, 38.4]], "symbols": "Ra Ra Ra Ra Ra Ra Ra Ra Ra Ra Ra Ra Ra Ra Ra Ra Ra Ra Ra Ra Fe Fe Fe Fe Fe Fe Fe Fe Fe Fe Fe Fe Fe Fe Fe Fe Fe Fe Fe Fe Fe Fe Fe Fe Fe Fe Fe Fe Fe Fe Fe Fe Fe Fe Fe Fe Fe Fe Fe Fe Fe Fe Fe Fe Fe Fe Fe Fe Fe Fe Fe Fe Fe Fe Fe Fe Fe Fe Fe Fe Fe Fe Fe Fe Fe Fe Fe Fe Fe Fe Fe Fe Fe Fe Fe Fe Fe Fe Fe Fe Fe Fe Fe Fe Fe Fe Fe Fe Fe Fe Fe Fe Fe Fe Fe Fe Fe Fe Fe Fe Fe Fe", "substrate_atoms": 20, "positions_from_the_learned_potential_A": [[-4.44, 6.36, 6.92], [-6.0, 4.24, 10.83], [-4.54, 6.36, 14.54], [-6.22, 4.34, 18.27], [-5.94, 10.6, 6.92], [-7.5, 8.49, 10.83], [-6.01, 10.61, 14.49], [-7.49, 8.76, 18.33], [-8.94, 6.36, 6.92], [1.5, 8.49, 10.83], [-9.01, 6.36, 14.55], [-10.42, 4.41, 18.34], [0.06, 6.36, 6.92], [-1.5, 4.24, 10.83], [-0.01, 6.37, 14.69], [-1.74, 4.02, 18.35], [-2.94, 2.12, 6.92], [-3.0, 8.49, 10.83], [-3.06, 2.13, 14.48], [-2.87, 8.49, 18.3], [-6.83, 7.08, 31.48], [-5.46, 7.32, 29.43], [-6.83, 7.08, 27.38], [-5.46, 7.32, 25.34], [-6.83, 7.08, 23.29], [-5.46, 7.32, 21.24], [-8.5, 8.82, 31.48], [-7.13, 9.07, 29.43], [-8.5, 8.82, 27.38], [-7.13, 9.07, 25.34], [-8.5, 8.82, 23.29], [-7.13, 9.07, 21.24], [0.32, 6.33, 31.48], [-8.81, 10.82, 29.43], [0.32, 6.33, 27.38], [-8.81, 10.82, 25.34], [0.32, 6.33, 23.29], [-8.81, 10.82, 21.24], [-7.88, 4.83, 31.48], [-6.52, 5.08, 29.43], [-7.88, 4.83, 27.38], [-6.52, 5.08, 25.34], [-7.88, 4.83, 23.29], [-6.52, 5.08, 21.24], [-9.56, 6.58, 31.48], [-8.19, 6.83, 29.43], [-9.56, 6.58, 27.38], [-8.19, 6.83, 25.34], [-9.56, 6.58, 23.29], [-8.19, 6.83, 21.24], [-0.74, 4.08, 31.48], [0.63, 4.33, 29.43], [-0.74, 4.08, 27.38], [0.63, 4.33, 25.34], [-0.74, 4.08, 23.29], [0.63, 4.33, 21.24], [-2.41, 5.83, 31.48], [-1.04, 6.08, 29.43], [-2.41, 5.83, 27.38], [-1.04, 6.08, 25.34], [-2.41, 5.83, 23.29], [-1.04, 6.08, 21.24], [-4.09, 7.57, 31.48], [-2.72, 7.82, 29.43], [-4.09, 7.57, 27.38], [-2.72, 7.82, 25.34], [-4.09, 7.57, 23.29], [-2.72, 7.82, 21.24], [-5.77, 9.32, 31.48], [-4.4, 9.57, 29.43], [-5.77, 9.32, 27.38], [-4.4, 9.57, 25.34], [-5.77, 9.32, 23.29], [-4.4, 9.57, 21.24], [-7.44, 11.07, 31.48], [-6.08, 11.32, 29.43], [-7.44, 11.07, 27.38], [-6.08, 11.32, 25.34], [-7.44, 11.07, 23.29], [-6.08, 11.32, 21.24], [-0.12, 0.09, 31.48], [-9.25, 4.58, 29.43], [-0.12, 0.09, 27.38], [-9.25, 4.58, 25.34], [-0.12, 0.09, 23.29], [-9.25, 4.58, 21.24], [-1.8, 1.83, 31.48], [-0.43, 2.08, 29.43], [-1.8, 1.83, 27.38], [-0.43, 2.08, 25.34], [-1.8, 1.83, 23.29], [-0.43, 2.08, 21.24], [-3.47, 3.58, 31.48], [-2.1, 3.83, 29.43], [-3.47, 3.58, 27.38], [-2.1, 3.83, 25.34], [-3.47, 3.58, 23.29], [-2.1, 3.83, 21.24], [-5.15, 5.33, 31.48], [-3.78, 5.58, 29.43], [-5.15, 5.33, 27.38], [-3.78, 5.58, 25.34], [-5.15, 5.33, 23.29], [-3.78, 5.58, 21.24], [-1.35, 8.07, 31.48], [0.01, 8.32, 29.43], [-1.35, 8.07, 27.38], [0.01, 8.32, 25.34], [-1.35, 8.07, 23.29], [0.01, 8.32, 21.24], [-3.03, 9.82, 31.48], [-3.16, 1.58, 29.43], [-3.03, 9.82, 27.38], [-3.16, 1.58, 25.34], [-3.03, 9.82, 23.29], [-3.16, 1.58, 21.24], [-6.21, 3.08, 31.48], [-4.84, 3.33, 29.43], [-6.21, 3.08, 27.38], [-4.84, 3.33, 25.34], [-6.21, 3.08, 23.29], [-4.84, 3.33, 21.24]], "relaxed_positions_A": [[-4.44, 6.36, 6.92], [-6.0, 4.24, 10.83], [-4.53, 6.38, 14.52], [-6.14, 4.33, 18.33], [-5.94, 10.6, 6.92], [-7.5, 8.49, 10.83], [-6.01, 10.62, 14.49], [-7.51, 8.69, 18.35], [-8.94, 6.36, 6.92], [1.5, 8.49, 10.83], [-9.02, 6.37, 14.52], [-10.47, 4.38, 18.34], [0.06, 6.36, 6.92], [-1.5, 4.24, 10.83], [-0.01, 6.38, 14.57], [-1.68, 4.12, 18.36], [-2.94, 2.12, 6.92], [-3.0, 8.49, 10.83], [-3.04, 2.14, 14.49], [-2.93, 8.47, 18.35], [-6.83, 7.07, 31.46], [-5.46, 7.32, 29.41], [-6.83, 7.07, 27.37], [-5.46, 7.32, 25.32], [-6.83, 7.07, 23.27], [-5.46, 7.32, 21.18], [-8.5, 8.82, 31.46], [-7.13, 9.07, 29.41], [-8.5, 8.82, 27.37], [-7.13, 9.07, 25.32], [-8.51, 8.82, 23.28], [-7.13, 9.06, 21.33], [0.32, 6.32, 31.46], [-8.81, 10.82, 29.41], [0.32, 6.32, 27.37], [-8.81, 10.82, 25.32], [0.32, 6.32, 23.27], [-8.8, 10.81, 21.22], [-7.88, 4.83, 31.46], [-6.52, 5.08, 29.41], [-7.88, 4.83, 27.37], [-6.52, 5.08, 25.32], [-7.89, 4.83, 23.29], [-6.52, 5.09, 21.3], [-9.56, 6.57, 31.46], [-8.19, 6.82, 29.41], [-9.56, 6.57, 27.37], [-8.19, 6.82, 25.32], [-9.56, 6.57, 23.27], [-8.2, 6.81, 21.2], [-0.74, 4.08, 31.46], [0.63, 4.33, 29.41], [-0.74, 4.08, 27.37], [0.63, 4.33, 25.32], [-0.72, 4.08, 23.29], [0.63, 4.32, 21.21], [-2.41, 5.83, 31.46], [-1.05, 6.08, 29.41], [-2.41, 5.83, 27.37], [-1.04, 6.08, 25.32], [-2.41, 5.83, 23.27], [-1.05, 6.08, 21.2], [-4.09, 7.57, 31.46], [-2.72, 7.82, 29.41], [-4.09, 7.57, 27.37], [-2.72, 7.82, 25.32], [-4.1, 7.57, 23.28], [-2.72, 7.81, 21.32], [-5.77, 9.32, 31.46], [-4.4, 9.57, 29.41], [-5.77, 9.32, 27.37], [-4.4, 9.57, 25.32], [-5.76, 9.32, 23.28], [-4.4, 9.58, 21.22], [-7.44, 11.07, 31.46], [-6.08, 11.32, 29.41], [-7.44, 11.07, 27.37], [-6.08, 11.32, 25.32], [-7.44, 11.07, 23.27], [-6.08, 11.31, 21.19], [-0.12, 0.08, 31.46], [-9.25, 4.58, 29.41], [-0.12, 0.08, 27.37], [-9.25, 4.58, 25.32], [-0.12, 0.08, 23.28], [-9.25, 4.57, 21.26], [-1.8, 1.83, 31.46], [-0.43, 2.08, 29.41], [-1.8, 1.83, 27.37], [-0.43, 2.08, 25.32], [-1.8, 1.83, 23.27], [-0.43, 2.09, 21.22], [-3.47, 3.58, 31.46], [-2.1, 3.83, 29.41], [-3.47, 3.58, 27.37], [-2.1, 3.83, 25.32], [-3.48, 3.58, 23.29], [-2.1, 3.84, 21.32], [-5.15, 5.33, 31.46], [-3.78, 5.58, 29.41], [-5.15, 5.33, 27.37], [-3.78, 5.58, 25.32], [-5.14, 5.33, 23.28], [-3.78, 5.58, 21.18], [-1.35, 8.07, 31.46], [0.01, 8.32, 29.41], [-1.35, 8.07, 27.37], [0.02, 8.32, 25.32], [-1.35, 8.08, 23.29], [0.01, 8.33, 21.24], [-3.03, 9.82, 31.46], [-3.16, 1.58, 29.41], [-3.03, 9.82, 27.37], [-3.16, 1.58, 25.32], [-3.03, 9.82, 23.27], [-3.16, 1.6, 21.19], [-6.21, 3.08, 31.46], [-4.84, 3.33, 29.41], [-6.21, 3.08, 27.37], [-4.84, 3.33, 25.32], [-6.21, 3.08, 23.27], [-4.84, 3.32, 21.23]], "largest_force_eV_per_A": 0.145}, "notes_on_the_results": {"warnings": ["Relaxation hadn't settled in the joined cell (0.14 eV/Å)."]}, "run_times": ["structure search with the learned potential PET-MAD and D3 (122 atoms): 61 s on 16 vCPUs (Intel Xeon).", "r²SCAN+rVV10 relaxation of a slab in our DFT code, 3 runs (122 atoms): 10,760 to 14,678 s each on 60 vCPUs (AMD EPYC, Intel Xeon).", "r²SCAN+rVV10 single point of a slab in our DFT code (122 atoms): 18,941 s on 60 vCPUs (Intel Xeon).", "r²SCAN+rVV10 relaxation of a slab in our DFT code (20 atoms): 119 s on 16 vCPUs (Intel Xeon).", "r²SCAN+rVV10 single point of a slab in our DFT code (20 atoms): 100 s on 16 vCPUs (Intel Xeon).", "r²SCAN+rVV10 relaxation of a slab in our DFT code (102 atoms): 341 s on 16 vCPUs (Intel Xeon).", "r²SCAN+rVV10 single point of a slab in our DFT code (102 atoms): 204 s on 60 vCPUs (AMD EPYC).", "a step, with no result as it stopped with an error, 6 runs: 4 to 7 s each on 16 vCPUs (Intel Xeon).", "r²SCAN+rVV10 single point of a slab in our DFT code, with no result as it stopped with an error, 2 runs: 478 to 575 s each on 16 vCPUs (Intel Xeon)."]}